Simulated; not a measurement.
{"formula": "BaLa2O4", "space_group": "C2/c", "property": "spin–orbit splittings at the band edges", "method": {"name": "r²SCAN with spin–orbit coupling", "program": "dft", "known_error": "In our tests on 11 semiconductors with no atom heavier than tellurium, r²SCAN's split-off energies were typically 5% under the measured ones (in Carrier and Wei, arXiv:cond-mat/0403409), while its gaps are usually too narrow, and its spin splittings have had only one test against measurement (Sakano et al., arXiv:1205.3005)."}, "notes": ["The bands, and so the gap, were made self-consistent with spin–orbit coupling, with no atom moved.", "The crystal has an inversion, which with time reversal keeps every level twofold, so no band's spins are split.", "The remaining notes are on the crystal's structure and ground state.", "The gap in r²SCAN is typically 20 to 30% too narrow, by our tests."], "caution": "The crystal's structure or ground state is in some doubt; see the notes after the results.", "values": {"r²SCAN_gap_without_the_coupling_eV": 3.81, "r²SCAN_gap_with_the_coupling_eV": 3.77, "valence_top_at": "Γ", "conduction_bottom_at": "Γ", "valence_spin_splitting_meV": 0, "valence_spin_splitting_coefficient_α_eV_Å": 0, "conduction_spin_splitting_meV": 0, "conduction_spin_splitting_coefficient_α_eV_Å": 0}, "structure": {"cell": {"a": 11.019, "b": 6.497, "c": 23.344, "beta": 90.65}, "sites": [["Ba", "4e", 0, 0.3796, 0.25], ["Ba", "8f", 0.1639, 0.1056, 0.6481], ["La", "8f", 0.0051, 0.3893, 0.4262], ["La", "8f", 0.1642, 0.1065, 0.9494], ["La", "8f", 0.17, 0.1173, 0.805], ["O", "4a", 0, 0, 0], ["O", "4e", 0, 0.9821, 0.25], ["O", "8f", 0.0408, 0.3027, 0.877], ["O", "8f", 0.1417, 0.1691, 0.3786], ["O", "8f", 0.1442, 0.435, 0.997], ["O", "8f", 0.1696, 0.2888, 0.1252], ["O", "8f", 0.2024, 0.4256, 0.7549]], "relaxed_in": "r²SCAN", "starting_structure": "a calculated one from the Alexandria database"}, "ground_state": {"method": "r²SCAN", "program": "dft", "energy_above_hull_meV_per_atom": 68, "magnetic_order": "none"}, "notes_on_the_results": {"notes": ["Without the coupling, neither edge is a threefold level that lies clear of the other bands, so no split-off energy is given.", "The remaining notes are on the crystal's structure and ground state.", "The crystal lies 68 meV per atom above another structure of this formula, one from the Materials Project in space group Pnma."]}, "run_times": {"this_property": ["r²SCAN+SOC single point with band energies (42 atoms, 12 k-points, with a search for the band edges over many further k-points): 90 s on 16 vCPUs (Intel Xeon)."]}}